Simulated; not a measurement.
{"formula": "La2Co2O5", "space_group": "Pnma", "property": "magnetic ground state among collinear orders", "method": {"name": "r²SCAN+U (U = 2.3 eV on Co)", "program": "dft", "known_error": "On oxides and halides with a U in our tests, it told rightly whether a magnet has a net moment or is an antiferromagnet in 158 of 184, missed measured ordered moments by 0.3 μB on average, and gave an order to 10 of 11 that really have none. Its competing phases and elements may have used one too. Put on one zero, their energies agreed within 0.13 meV per atom in nine of ten, but about one magnetic run in fifty ended in another state."}, "notes": ["The moments are spins alone, and a site's is that within a sphere whose radius is about 0.4 of its atom's shortest bond.", "A label such as Co1 counts that element's sites, in the structure's order.", "In our tests on oxides, the gap in r²SCAN with a U missed measured ones by 0.5 eV on average, and was about as often too wide as too narrow."], "caution": "Some of these results are doubtful; see the notes after them.", "structure": {"cell": {"a": 5.523, "b": 15.888, "c": 5.676}, "sites": [["La", "8d", 0.0303, 0.1125, 0.4862], ["Co", "4a", 0, 0, 0], ["Co", "4c", 0.0508, 0.25, 0.9467], ["O", "4c", 0.4071, 0.25, 0.8807], ["O", "8d", 0.0326, 0.6407, 0.9213], ["O", "8d", 0.284, 0.0172, 0.7821]], "relaxed_in": "r²SCAN+U (U = 2.3 eV on Co)", "starting_structure": "a calculated one from the Materials Project"}, "values": {"magnetic_order": "antiferromagnetic", "kind_of_order_is_decided_in_this_method": true, "net_moment_μB_per_formula_unit": 0.0, "site_moments_μB": {"Co1": [2.51, -2.51], "Co2": [2.42, -2.42]}, "list_of_orders": [{"order": "the ground state's order (spins opposed in all of the Co2–Co2 pairs at 3.55 Å, all of the Co1–Co1 pairs at 3.98 Å and all of the Co1–Co2 pairs at 3.98 Å)", "energy_meV_per_magnetic_atom": -54}, {"order": "spins opposed in half of the Co2–Co2 pairs at 3.55 Å, all of the Co1–Co1 pairs at 3.98 Å and 3/4 of the Co1–Co2 pairs at 3.98 Å", "energy_meV_per_magnetic_atom": -48}, {"order": "spins opposed in all of the Co2–Co2 pairs at 3.55 Å, all of the Co1–Co1 pairs at 3.98 Å and half of the Co1–Co2 pairs at 3.98 Å", "energy_meV_per_magnetic_atom": -46}, {"order": "parallel spins", "energy_meV_per_magnetic_atom": 0}]}, "ground_state": {"method": "r²SCAN+U", "program": "dft", "energy_above_hull_meV_per_atom": 24}, "notes_on_the_results": {"notes": ["By their coarse meshes of k-points, the list's energies can be several meV off.", "Spins are opposed in all of the Co2–Co2 pairs at 3.55 Å and in all of the Co1–Co1 pairs at 3.96 Å. The spins form alternating (120) layers, 2.3 Å apart. The pairs that O bridges at over 140° are Co–O–Co at 3.96 Å (158°) and 3.99 Å (141°), all opposed.", "This is the lowest state found from 29 collinear starts. The list's distances and energies, per Co, are from rougher runs with fewer k-points, on the structure relaxed from parallel spins. With the two compared states relaxed and with the full k-points, this state lies 56 meV per Co below parallel spins. The list leaves out further states, from −44 up.", "The electrons with a U may settle in several states, and this is the lowest that a search found in this cell."]}}